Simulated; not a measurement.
{"material": "amorphous TiO₂", "defect": "interstitial C", "method": "These results are calculated by density functional theory, in the hybrid HSE06 unless a key names another functional. The film is modelled by 6 periodic cells, with no surface, which were chosen from 8 for a low energy and a wide gap. First the learned potential PET-MAD-S 1.6 quenched them from the melt at about 50 K/ps, with springs to keep hot anions from pairing. r²SCAN then aged each by keeping whichever of over 100 local disturbances lowered it, and r²SCAN+rVV10 relaxed it to zero stress. Plain r²SCAN then relaxed its atoms once more. Each site is a random hollow of a cell. The film only relaxes about the defect, and isn't melted or annealed with it, so an impurity that was there during growth may be bonded otherwise. The search can move the defect by a bond or more, and to another place at each charge. Our plane-wave PAW DFT code relaxed each charge at fixed volume and spin, first in r²SCAN (500 eV) from distorted starts and from the neighbouring charges' structures, and then in HSE06 (450 eV) from the best of those, at Γ. Spin–orbit coupling and zero-point motion are left out. Charged cells have Kumagai and Oba's correction, and vertical levels that of Gake et al., both in our own code, with the film's dielectric constants from perturbation theory in r²SCAN, at Γ in one to three of its cells.", "known_error": "In our tests, mostly on vacancies, H and main-group guests in oxides and nitrides, a site's thermodynamic level in HSE06 moved by 0.05 eV in VASP at the same structures (root mean square), by 0.2 in a cell four times as large, and by 0.2 with 60% more starts, which moved a mean of six sites by 0.1. Most hardly moved, and a few by 1 eV or more. Those starts moved HSE06's vertical levels by 0.4 eV, and formation energies in both HSE06 and r²SCAN by 0.2, apart from two sites in Si₃N₄. Where we compared them, HSE06's gaps of such cells lay from about 1.5 eV under measured ones (SiO₂ and AlN) to about 1 over (Nb₂O₅), so whether a level near an edge is in a real film's gap isn't settled.", "check_against_measurements": "In HSE06, eleven vertical levels in amorphous oxides were 0.9 eV from measured absorption, photoemission and detrapping energies (root mean square), which misses our bar of 0.6, though an absorption also has the attraction that these leave out. The error in a change was 1.2 eV, against 2.1 for predicting none. HSE06's thermodynamic levels in two silicate glasses failed against redox potentials in melts: under 80% of pairs were in order, and changes were worse than predicting none. A melt compensates each charge and these cells don't, and the errors follow the defect's charge, by about 1 eV for each unit.", "definitions": "A level is the Fermi level at which two relaxed charges are equal in energy, whatever barrier lies between them. A vertical level keeps the atoms of its first charge, and has no attraction between electron and hole. Each method's edges are its own highest filled and lowest empty levels of the same cell with nothing added. They can be tail states, and they and the film's own traps can lie on the miscoordinated atoms that a fast quench leaves. U is the level at which a charge gains an electron less that at which it loses one. It is given only at sites where every carrier is on or beside the defect, and the spin on the C changes in both steps with no bond between anions made or broken, so its mean needn't be the difference of the mean levels. A carrier counts as spread if under about half of it lies in a sphere of 15 atoms' volume. So small a cell can't hold a shallow, hydrogen-like state. A state with no unpaired electron is spin-restricted. Each method has its own state of each charge, which is the lowest that it found, except that one with a spread carrier has to be 0.7 eV lower to count, and one with a carrier trapped elsewhere 0.5 eV. Charges that weren't tried can be lower, as the film itself can trap further carriers. A bond is any contact within 0.45 Å of the covalent radii's sum that no third atom bridges at over 80°. Formation energies have the Fermi level at the method's own valence edge, and exchange atoms with graphite. They leave out what the glass itself gained, where undoing the defect shows a gain. If the C held all the change, its formal valence would be the charge. An atom's spin or share is that in its Voronoi cell.", "charges_tried": ["+4", "+3", "+2", "+1", "0", "−1", "−2", "−3", "−4"], "site": "5 of 6", "place_angstrom": [7.65, 4.83, 8.27], "the_host_cells_atoms_by_number_of_bonds_in_r2scan": {"O": {"2": 16, "3": 49, "4": 7}, "Ti": {"5": 12, "6": 21, "7": 3}}, "structure_before_relaxing_made_from_the_r2scan_host": {"lattice_angstrom": [[10.598, 0.088, -0.123], [0.089, 10.547, -0.091], [-0.128, -0.089, 11.126]], "positions_angstrom": {"O1": [3.13, 9.48, 5.54], "O2": [3.75, 8.34, 9.42], "O3": [0.63, 1.91, 8.08], "O4": [7.34, 2.26, 3.4], "O5": [7.53, 2.37, 9.15], "O6": [6.27, 10.16, 5.37], "O7": [8.81, 9.53, 0.02], "O8": [8.12, 7.13, 4.63], "O9": [8.92, 0.26, 5.01], "O10": [9.63, 1.46, 10.42], "O11": [5.44, 4.07, 9.72], "O12": [1.95, 5.38, 2.14], "O13": [6.67, 7.08, 6.96], "O14": [5.39, 8.2, 3.67], "O15": [3.64, 4.04, 0.66], "O16": [0.79, 0.66, 3.8], "O17": [9.02, 5.43, 6.49], "O18": [6.1, 1.52, 6.97], "O19": [10.34, 7.64, 5.94], "O20": [7.91, 5.31, 10.35], "O21": [2.17, 3.1, 3.22], "O22": [5.11, 6.12, 11.08], "O23": [2.23, 6.89, 5.01], "O24": [5.13, 3.42, 3.04], "O25": [3.52, 4.98, 4.67], "O26": [7.21, 5.79, 2.03], "O27": [8.35, 9.03, 6.47], "O28": [0.64, 10.0, 6.58], "O29": [6.01, 10.56, 2.42], "O30": [3.5, 0.93, 7.66], "O31": [9.66, 4.08, 8.82], "O32": [0.9, 4.98, 6.38], "O33": [2.56, 6.31, 10.87], "O34": [4.18, 6.16, 2.51], "O35": [1.37, 2.35, 0.89], "O36": [4.38, 1.67, 1.07], "O37": [5.25, 1.43, 9.38], "O38": [9.12, 7.21, 8.45], "O39": [0.69, 5.95, 9.11], "O40": [3.6, 5.98, 8.48], "O41": [7.16, 1.04, 0.64], "O42": [3.0, 0.09, 2.86], "O43": [9.89, 7.13, 0.0], "O44": [0.43, 8.78, 4.14], "O45": [6.05, 5.76, 4.3], "O46": [0.76, 10.27, 1.14], "O47": [2.78, 3.23, 9.5], "O48": [1.81, 7.35, 7.38], "O49": [5.58, 9.85, 10.35], "O50": [8.08, 4.43, 4.51], "O51": [7.53, 10.13, 8.44], "O52": [6.28, 7.63, 9.26], "O53": [3.29, 3.84, 7.0], "O54": [4.33, 6.8, 6.23], "O55": [10.52, 4.6, 0.42], "O56": [8.95, 1.49, 7.19], "O57": [2.75, 0.55, 10.2], "O58": [6.61, 8.27, 1.22], "O59": [4.0, 8.55, 0.94], "O60": [9.91, 2.73, 2.27], "O61": [2.97, 8.24, 3.13], "O62": [1.12, 8.0, 1.58], "O63": [0.93, 8.61, 9.83], "O64": [8.27, 8.79, 3.0], "O65": [1.73, 1.91, 5.9], "O66": [6.5, 4.29, 7.0], "O67": [9.08, 0.44, 2.24], "O68": [4.9, 9.3, 7.54], "O69": [9.97, 2.68, 5.0], "O70": [6.81, 3.5, 1.24], "O71": [4.1, 1.34, 4.84], "O72": [-0.13, 4.94, 3.57], "Ti73": [7.53, 0.26, 6.55], "Ti74": [-0.62, 4.42, 5.19], "Ti75": [2.81, 5.58, 6.51], "Ti76": [0.62, 4.04, 2.14], "Ti77": [2.39, 1.54, 4.17], "Ti78": [2.83, 2.16, 11.14], "Ti79": [10.36, 1.41, 0.96], "Ti80": [6.63, 4.93, 0.08], "Ti81": [4.56, 0.14, 6.1], "Ti82": [7.0, 7.32, 3.13], "Ti83": [5.91, 1.85, 1.92], "Ti84": [4.88, 7.5, 7.9], "Ti85": [9.0, 1.65, 3.63], "Ti86": [9.2, 8.66, 4.8], "Ti87": [9.77, 5.48, 10.18], "Ti88": [9.52, 2.36, 8.8], "Ti89": [4.16, 10.36, 9.14], "Ti90": [2.43, 2.4, 7.66], "Ti91": [1.58, 8.54, 5.8], "Ti92": [3.72, 4.79, 10.17], "Ti93": [6.8, 0.66, 9.95], "Ti94": [6.84, 4.29, 3.14], "Ti95": [7.78, 9.87, 1.47], "Ti96": [1.46, 9.57, 2.8], "Ti97": [2.67, 6.98, 1.54], "Ti98": [10.57, 8.75, 0.02], "Ti99": [10.46, 6.39, 7.28], "Ti100": [7.19, 5.58, 5.88], "Ti101": [4.5, 9.42, 2.48], "Ti102": [0.01, 1.09, 6.36], "Ti103": [2.07, 7.3, 9.3], "Ti104": [7.72, 8.19, 8.07], "Ti105": [3.97, 6.92, 4.31], "Ti106": [6.11, 2.94, 8.19], "Ti107": [3.55, 4.41, 2.94], "Ti108": [5.35, 7.99, 10.91], "C109": [7.65, 4.83, 8.27]}}, "gap_in_hse06_ev": 4.22, "gap_in_r2scan_ev": 2.98, "levels": [{"charges": "+4/+3", "above_valence_edge_in_hse06_ev": 3.35, "below_conduction_edge_in_hse06_ev": 0.86, "above_valence_edge_in_r2scan_ev": 2.73, "notes_on_hse06": ["Here a carrier lies mainly on the film's atoms beyond the defect's first neighbours at charge +3, in a trap that the film has anyway or that the defect made."]}, {"charges": "+3/+2", "above_valence_edge_in_hse06_ev": 3.35, "below_conduction_edge_in_hse06_ev": 0.87, "above_valence_edge_in_r2scan_ev": 2.34, "notes_on_hse06": ["Here a carrier lies mainly on the film's atoms beyond the defect's first neighbours at charge +3, in a trap that the film has anyway or that the defect made."]}, {"charges": "+2/+1", "above_valence_edge_in_hse06_ev": 3.59, "below_conduction_edge_in_hse06_ev": 0.62, "above_valence_edge_in_r2scan_ev": 2.72}, {"charges": "+1/0", "above_valence_edge_in_hse06_ev": 3.28, "below_conduction_edge_in_hse06_ev": 0.94, "above_valence_edge_in_r2scan_ev": 2.58}, {"charges": "0/−1", "above_valence_edge_in_hse06_ev": 3.77, "below_conduction_edge_in_hse06_ev": 0.45, "above_valence_edge_in_r2scan_ev": 2.96, "notes_on_hse06": ["Here the spin changes on the atoms beside the C, and hardly on the C itself."]}, {"charges": "−1/−2", "above_valence_edge_in_hse06_ev": 3.79, "below_conduction_edge_in_hse06_ev": 0.43, "above_valence_edge_in_r2scan_ev": 3.07, "notes_on_hse06": ["Here the spin changes on the atoms beside the C, and hardly on the C itself."]}, {"charges": "−2/−3", "above_valence_edge_in_hse06_ev": 3.75, "below_conduction_edge_in_hse06_ev": 0.46, "above_valence_edge_in_r2scan_ev": 2.99, "notes_on_hse06": ["Here a carrier lies mainly on the film's atoms beyond the defect's first neighbours at charge −3, in a trap that the film has anyway or that the defect made."]}, {"charges": "−3/−4", "above_valence_edge_in_hse06_ev": 3.94, "below_conduction_edge_in_hse06_ev": 0.28, "above_valence_edge_in_r2scan_ev": 3.07, "notes_on_hse06": ["Here a carrier lies mainly on the film's atoms beyond the defect's first neighbours at charge −3 and −4, in a trap that the film has anyway or that the defect made."]}, {"charges": "+4/+2", "above_valence_edge_in_hse06_ev": 3.35, "below_conduction_edge_in_hse06_ev": 0.87, "above_valence_edge_in_r2scan_ev": 2.53}, {"charges": "+2/0", "above_valence_edge_in_hse06_ev": 3.44, "below_conduction_edge_in_hse06_ev": 0.78, "above_valence_edge_in_r2scan_ev": 2.65}, {"charges": "−1/−3", "above_valence_edge_in_hse06_ev": 3.77, "below_conduction_edge_in_hse06_ev": 0.45, "above_valence_edge_in_r2scan_ev": 3.03, "notes_on_hse06": ["Here a carrier lies mainly on the film's atoms beyond the defect's first neighbours at charge −3, in a trap that the film has anyway or that the defect made."]}], "vertical_levels": [{"from_charge": "+2", "to_charge": "+3", "above_valence_edge_in_hse06_ev": -0.28, "below_conduction_edge_in_hse06_ev": 4.5, "notes_on_hse06": ["Here it lies within the valence band."]}, {"from_charge": "+1", "to_charge": "+2", "above_valence_edge_in_hse06_ev": 2.56, "below_conduction_edge_in_hse06_ev": 1.65}, {"from_charge": "0", "to_charge": "+1", "above_valence_edge_in_hse06_ev": 2.02, "below_conduction_edge_in_hse06_ev": 2.2}, {"from_charge": "−1", "to_charge": "0", "above_valence_edge_in_hse06_ev": 2.69, "below_conduction_edge_in_hse06_ev": 1.53}, {"from_charge": "−2", "to_charge": "−1", "above_valence_edge_in_hse06_ev": 2.17, "below_conduction_edge_in_hse06_ev": 2.05}], "u_by_charge_in_hse06_ev": {"+1": -0.31}, "states_in_hse06": [{"charge": "+4", "unpaired_electrons": 0, "lowest_of_the_charges_tried_at_fermi_levels": "below 3.35 eV", "formation_energy_in_r2scan_ev": -6.58, "correction_included_in_hse06_ev": 1.01, "bonds_of_the_added_C": "O at 1.24, O at 1.27, O at 1.31 Å", "unpaired_electrons_tried_in_either_method": [0], "starts": {"HSE06": 1, "r²SCAN": 7}, "largest_force_ev_per_angstrom": 0.029, "relaxed_positions_of_atoms_that_moved_over_0.15_angstrom": {"O3": [0.69, 2.09, 8.08], "O5": [7.69, 2.19, 9.36], "O6": [6.17, 10.21, 5.56], "O10": [9.83, 1.29, 10.33], "O17": [8.93, 5.41, 6.67], "O18": [6.48, 1.81, 6.98], "O31": [9.29, 4.08, 8.37], "O37": [5.41, 1.3, 9.38], "O43": [9.79, 7.22, 0.18], "O56": [9.12, 1.26, 7.34], "O66": [7.24, 4.32, 7.45], "Ti76": [0.66, 4.01, 1.96], "Ti81": [4.33, 0.0, 6.1], "Ti82": [6.94, 7.37, 2.99], "Ti87": [9.75, 5.76, 10.26], "Ti88": [9.63, 2.16, 8.78], "Ti93": [6.96, 0.46, 10.05], "Ti99": [10.62, 6.51, 7.33], "Ti100": [7.15, 5.93, 5.56], "Ti106": [6.24, 2.72, 8.48], "C109": [8.45, 4.56, 7.54]}}, {"charge": "+3", "unpaired_electrons": 1, "carriers": "some trapped elsewhere in the film", "formation_energy_in_r2scan_ev": -3.86, "correction_included_in_hse06_ev": 0.69, "bonds_of_the_added_C": "O at 1.25, O at 1.27, O at 1.30 Å", "atoms_with_most_spin": [{"atom": "Ti75", "spin": 0.79, "from_the_added_atom_angstrom": 5.2, "bonds": "O at 1.94, O at 2.03, O at 2.04, O at 2.13, O at 2.15, O at 2.26, O at 2.28 Å"}], "other_minima": [{"uncorrected_energy_over_this_in_hse06_ev": 0.08, "unpaired_electrons": 1}], "unpaired_electrons_tried_in_either_method": [1], "starts": {"HSE06": 2, "r²SCAN": 14}, "largest_force_ev_per_angstrom": 0.029, "relaxed_positions_of_atoms_that_moved_over_0.15_angstrom": {"O3": [0.67, 2.12, 8.07], "O5": [7.66, 2.21, 9.34], "O6": [6.17, 10.2, 5.55], "O10": [9.8, 1.29, 10.32], "O17": [8.88, 5.44, 6.67], "O18": [6.45, 1.79, 6.97], "O31": [9.26, 4.1, 8.36], "O32": [0.71, 5.02, 6.36], "O37": [5.39, 1.32, 9.38], "O43": [9.81, 7.19, 0.2], "O55": [10.52, 4.59, 0.27], "O56": [9.1, 1.28, 7.33], "O66": [7.2, 4.32, 7.44], "Ti76": [0.65, 4.01, 1.96], "Ti81": [4.32, 0.01, 6.1], "Ti82": [6.93, 7.36, 2.98], "Ti87": [9.75, 5.75, 10.25], "Ti88": [9.62, 2.18, 8.77], "Ti93": [6.93, 0.48, 10.03], "Ti99": [10.63, 6.48, 7.32], "Ti100": [7.11, 5.93, 5.56], "Ti106": [6.21, 2.73, 8.45], "C109": [8.42, 4.57, 7.53]}}, {"charge": "+2", "unpaired_electrons": 0, "carriers": "on or beside the defect", "lowest_of_the_charges_tried_at_fermi_levels": "above 3.35 eV and below 3.44 eV", "formation_energy_in_r2scan_ev": -1.52, "correction_included_in_hse06_ev": 0.32, "bonds_of_the_added_C": "O at 1.28, O at 1.29, Ti at 2.25 Å", "other_minima": [{"uncorrected_energy_over_this_in_hse06_ev": 0.0, "unpaired_electrons": 2, "carriers": "some trapped elsewhere in the film"}, {"uncorrected_energy_over_this_in_hse06_ev": 0.27, "unpaired_electrons": 0}], "unpaired_electrons_tried_in_either_method": [0, 2], "starts": {"HSE06": 3, "r²SCAN": 31}, "largest_force_ev_per_angstrom": 0.013, "relaxed_positions_of_atoms_that_moved_over_0.15_angstrom": {"O1": [3.02, 9.34, 5.45], "O3": [0.69, 2.07, 8.1], "O5": [7.76, 2.3, 9.36], "O6": [6.14, 10.29, 5.65], "O10": [9.87, 1.19, 10.41], "O13": [6.61, 7.22, 6.95], "O17": [8.63, 5.23, 6.94], "O18": [6.76, 1.98, 6.91], "O31": [9.48, 4.07, 8.53], "O32": [0.57, 5.02, 6.38], "O37": [5.36, 1.43, 9.2], "O43": [9.92, 7.09, 0.19], "O45": [5.94, 5.83, 4.21], "O50": [7.98, 4.56, 4.63], "O53": [3.02, 3.94, 6.95], "O55": [10.54, 4.48, 0.32], "O56": [9.18, 1.14, 7.44], "O66": [6.06, 4.56, 6.9], "O68": [4.73, 9.26, 7.56], "O72": [-0.16, 4.8, 3.53], "Ti81": [4.25, -0.04, 6.09], "Ti87": [9.8, 5.62, 10.29], "Ti88": [9.59, 2.09, 8.89], "Ti91": [1.42, 8.44, 5.79], "Ti100": [6.85, 5.72, 5.82], "Ti106": [6.5, 3.21, 8.12], "C109": [8.44, 4.29, 7.81]}}, {"charge": "+1", "unpaired_electrons": 1, "carriers": "on or beside the defect", "formation_energy_in_r2scan_ev": 1.2, "correction_included_in_hse06_ev": 0.11, "bonds_of_the_added_C": "O at 1.33, O at 1.36, Ti at 2.14 Å", "atoms_with_most_spin": [{"atom": "C109", "spin": 0.41}, {"atom": "Ti106", "spin": 0.15, "from_the_added_atom_angstrom": 2.1, "bonds": "O at 1.80, O at 1.85, O at 1.99, O at 2.08, C at 2.14, O at 2.56 Å"}, {"atom": "Ti88", "spin": 0.14, "from_the_added_atom_angstrom": 2.6, "bonds": "O at 1.81, O at 1.82, O at 1.91, O at 1.95, O at 1.97 Å"}], "other_minima": [{"uncorrected_energy_over_this_in_hse06_ev": 0.11, "unpaired_electrons": 1}], "unpaired_electrons_tried_in_either_method": [1], "starts": {"HSE06": 3, "r²SCAN": 27}, "largest_force_ev_per_angstrom": 0.031, "relaxed_positions_of_atoms_that_moved_over_0.15_angstrom": {"O1": [3.03, 9.33, 5.45], "O3": [0.67, 2.09, 8.07], "O5": [7.72, 2.32, 9.4], "O6": [6.13, 10.25, 5.64], "O10": [9.86, 1.32, 10.41], "O13": [6.6, 7.22, 6.92], "O17": [8.75, 5.2, 6.86], "O18": [6.72, 1.94, 6.91], "O31": [9.48, 4.17, 8.67], "O32": [0.66, 5.02, 6.4], "O50": [8.01, 4.54, 4.58], "O53": [3.06, 3.92, 6.93], "O56": [9.16, 1.16, 7.43], "O66": [6.1, 4.58, 6.84], "O68": [4.72, 9.25, 7.57], "Ti81": [4.26, -0.05, 6.09], "Ti87": [9.8, 5.58, 10.31], "Ti88": [9.55, 2.21, 8.85], "Ti91": [1.42, 8.43, 5.79], "Ti100": [6.94, 5.73, 5.78], "Ti106": [6.58, 3.3, 8.09], "C109": [8.47, 4.27, 7.82]}}, {"charge": "0", "unpaired_electrons": 0, "carriers": "on or beside the defect", "lowest_of_the_charges_tried_at_fermi_levels": "above 3.44 eV and below 3.77 eV", "formation_energy_in_r2scan_ev": 3.78, "bonds_of_the_added_C": "O at 1.22, Ti at 2.08, Ti at 2.12 Å", "other_minima": [{"uncorrected_energy_over_this_in_hse06_ev": 0.42, "unpaired_electrons": 0}, {"uncorrected_energy_over_this_in_hse06_ev": 0.49, "unpaired_electrons": 2}], "unpaired_electrons_tried_in_either_method": [0, 2], "starts": {"HSE06": 5, "r²SCAN": 33}, "largest_force_ev_per_angstrom": 0.036, "relaxed_positions_of_atoms_that_moved_over_0.15_angstrom": {"O5": [7.71, 2.16, 9.44], "O6": [6.19, 10.26, 5.58], "O10": [9.85, 1.34, 10.49], "O18": [6.56, 1.82, 7.03], "O37": [5.4, 1.29, 9.38], "O45": [6.07, 5.88, 4.09], "O53": [3.15, 3.9, 6.96], "O56": [9.1, 1.36, 7.35], "O66": [5.73, 4.43, 6.14], "Ti81": [4.35, 0.0, 6.08], "Ti88": [9.66, 2.25, 8.9], "Ti93": [6.94, 0.46, 10.05], "Ti100": [7.2, 5.71, 5.75], "Ti106": [6.28, 2.76, 8.55], "C109": [6.48, 4.28, 7.09]}}, {"charge": "−1", "unpaired_electrons": 1, "carriers": "on or beside the defect", "lowest_of_the_charges_tried_at_fermi_levels": "above 3.77 eV and below 3.77 eV", "formation_energy_in_r2scan_ev": 6.74, "correction_included_in_hse06_ev": -0.06, "bonds_of_the_added_C": "O at 1.23, Ti at 2.07, Ti at 2.07 Å", "atoms_with_most_spin": [{"atom": "Ti106", "spin": 0.72, "from_the_added_atom_angstrom": 2.1, "bonds": "O at 1.91, O at 1.95, O at 1.99, O at 2.00, C at 2.07 Å"}, {"atom": "C109", "spin": 0.13}], "other_minima": [{"uncorrected_energy_over_this_in_hse06_ev": -0.09, "unpaired_electrons": 1, "carriers": "some trapped elsewhere in the film"}, {"uncorrected_energy_over_this_in_hse06_ev": 0.43, "unpaired_electrons": 3, "carriers": "some trapped elsewhere in the film"}, {"uncorrected_energy_over_this_in_hse06_ev": 0.59, "unpaired_electrons": 3}, {"uncorrected_energy_over_this_in_hse06_ev": 0.75, "unpaired_electrons": 1}, {"uncorrected_energy_over_this_in_hse06_ev": 1.67, "unpaired_electrons": 3}], "unpaired_electrons_tried_in_either_method": [1, 3], "starts": {"HSE06": 6, "r²SCAN": 27}, "largest_force_ev_per_angstrom": 0.019, "relaxed_positions_of_atoms_that_moved_over_0.15_angstrom": {"O5": [7.57, 2.19, 9.33], "O37": [5.24, 1.29, 9.47], "O45": [6.1, 5.89, 4.1], "O50": [8.24, 4.57, 4.28], "O66": [6.2, 4.02, 5.76], "O72": [0.04, 4.91, 3.57], "Ti100": [7.25, 5.67, 5.72], "Ti106": [6.0, 2.81, 8.42], "C109": [6.52, 4.16, 6.94]}}, {"charge": "−2", "unpaired_electrons": 0, "carriers": "on or beside the defect", "formation_energy_in_r2scan_ev": 9.81, "correction_included_in_hse06_ev": -0.08, "bonds_of_the_added_C": "O at 1.35, Ti at 1.97, Ti at 2.03, Ti at 2.16 Å", "other_minima": [{"uncorrected_energy_over_this_in_hse06_ev": -0.03, "unpaired_electrons": 2, "carriers": "some trapped elsewhere in the film"}, {"uncorrected_energy_over_this_in_hse06_ev": 0.27, "unpaired_electrons": 0}, {"uncorrected_energy_over_this_in_hse06_ev": 0.56, "unpaired_electrons": 0, "carriers": "some trapped elsewhere in the film"}], "unpaired_electrons_tried_in_either_method": [0, 2], "starts": {"HSE06": 5, "r²SCAN": 24}, "largest_force_ev_per_angstrom": 0.016, "relaxed_positions_of_atoms_that_moved_over_0.15_angstrom": {"O1": [2.37, 9.87, 4.87], "O2": [3.67, 8.45, 9.6], "O6": [6.22, 10.2, 5.57], "O8": [8.2, 7.11, 4.43], "O13": [6.77, 7.15, 6.75], "O16": [0.73, 0.73, 3.57], "O18": [6.36, 1.7, 6.87], "O23": [2.37, 7.13, 5.09], "O28": [0.55, 10.04, 6.73], "O30": [4.04, 2.07, 7.53], "O32": [0.76, 5.3, 6.11], "O42": [3.03, 0.07, 2.68], "O44": [0.25, 8.79, 4.08], "O47": [2.74, 3.36, 9.62], "O49": [5.72, 9.71, 10.29], "O52": [6.2, 7.4, 9.11], "O53": [2.43, 4.15, 7.17], "O55": [10.69, 4.59, 0.4], "O57": [2.73, 0.77, 9.94], "O65": [1.8, 1.78, 6.02], "O66": [4.99, 4.3, 7.1], "O68": [4.18, 10.06, 7.46], "Ti75": [2.71, 5.85, 6.54], "Ti77": [2.34, 1.35, 4.29], "Ti81": [4.81, 0.72, 6.29], "Ti84": [5.44, 6.16, 7.77], "Ti88": [9.39, 2.39, 8.88], "Ti90": [2.34, 2.6, 7.84], "Ti91": [1.37, 8.66, 5.72], "Ti92": [3.7, 4.87, 10.32], "Ti100": [7.34, 5.68, 5.72], "Ti102": [0.04, 1.16, 6.53], "Ti106": [5.71, 2.9, 8.23], "Ti108": [5.28, 7.98, 10.76], "C109": [6.31, 4.52, 6.94]}}, {"charge": "−3", "unpaired_electrons": 1, "carriers": "some trapped elsewhere in the film", "lowest_of_the_charges_tried_at_fermi_levels": "above 3.77 eV and below 3.94 eV", "formation_energy_in_r2scan_ev": 12.8, "correction_included_in_hse06_ev": -0.04, "bonds_of_the_added_C": "O at 1.23, Ti at 2.03, Ti at 2.08 Å", "atoms_with_most_spin": [{"atom": "Ti75", "spin": -0.82, "from_the_added_atom_angstrom": 4.0, "bonds": "O at 1.97, O at 2.04, O at 2.05, O at 2.09, O at 2.15, O at 2.23, O at 2.25 Å"}, {"atom": "Ti94", "spin": 0.76, "from_the_added_atom_angstrom": 3.9, "bonds": "O at 1.91, O at 1.99, O at 2.02, O at 2.08, O at 2.13, O at 2.14 Å"}, {"atom": "Ti106", "spin": 0.66, "from_the_added_atom_angstrom": 2.0, "bonds": "O at 1.87, O at 1.97, O at 1.99, O at 2.01, C at 2.03 Å"}, {"atom": "C109", "spin": 0.17}], "trapped_pairs": [{"what": "a pair of electrons", "mainly_on": [{"atom": "Ti75", "share": 0.7, "from_the_added_atom_angstrom": 4.0, "bonds": "O at 1.97, O at 2.04, O at 2.05, O at 2.09, O at 2.15, O at 2.23, O at 2.25 Å"}]}], "other_minima": [{"uncorrected_energy_over_this_in_hse06_ev": 0.32, "unpaired_electrons": 1}], "unpaired_electrons_tried_in_either_method": [1], "starts": {"HSE06": 4, "r²SCAN": 28}, "largest_force_ev_per_angstrom": 0.021, "relaxed_positions_of_atoms_that_moved_over_0.15_angstrom": {"O5": [7.58, 2.21, 9.33], "O10": [9.77, 1.41, 10.46], "O45": [6.06, 5.98, 4.11], "O66": [5.91, 4.17, 5.81], "Ti100": [7.19, 5.67, 5.73], "Ti106": [6.06, 2.82, 8.42], "C109": [6.46, 4.13, 6.91]}}, {"charge": "−4", "unpaired_electrons": 2, "carriers": "some trapped elsewhere in the film", "lowest_of_the_charges_tried_at_fermi_levels": "above 3.94 eV", "formation_energy_in_r2scan_ev": 15.87, "correction_included_in_hse06_ev": 0.04, "bonds_of_the_added_C": "O at 1.24, Ti at 2.03, Ti at 2.09 Å", "atoms_with_most_spin": [{"atom": "Ti75", "spin": 0.81, "from_the_added_atom_angstrom": 4.0, "bonds": "O at 1.96, O at 2.03, O at 2.04, O at 2.09, O at 2.16, O at 2.23, O at 2.26 Å"}, {"atom": "Ti108", "spin": -0.78, "from_the_added_atom_angstrom": 5.6, "bonds": "O at 1.92, O at 1.93, O at 1.97, O at 2.02, O at 2.06, O at 2.15 Å"}, {"atom": "Ti94", "spin": 0.77, "from_the_added_atom_angstrom": 3.9, "bonds": "O at 1.91, O at 1.99, O at 2.02, O at 2.08, O at 2.11, O at 2.14 Å"}, {"atom": "Ti106", "spin": 0.64, "from_the_added_atom_angstrom": 2.0, "bonds": "O at 1.86, O at 1.97, O at 1.98, O at 2.01, C at 2.03 Å"}], "trapped_pairs": [{"what": "a pair of electrons", "mainly_on": [{"atom": "Ti108", "share": 0.68, "from_the_added_atom_angstrom": 5.6, "bonds": "O at 1.92, O at 1.93, O at 1.97, O at 2.02, O at 2.06, O at 2.15 Å"}]}], "other_minima": [{"uncorrected_energy_over_this_in_hse06_ev": 0.26, "unpaired_electrons": 2, "carriers": "some away from the defect"}, {"uncorrected_energy_over_this_in_hse06_ev": 0.81, "unpaired_electrons": 0}], "unpaired_electrons_tried_in_either_method": [0, 2], "starts": {"HSE06": 3, "r²SCAN": 25}, "largest_force_ev_per_angstrom": 0.038, "relaxed_positions_of_atoms_that_moved_over_0.15_angstrom": {"O5": [7.59, 2.19, 9.32], "O10": [9.78, 1.4, 10.46], "O26": [7.23, 5.86, 1.87], "O45": [6.06, 5.97, 4.09], "O58": [6.49, 8.36, 1.35], "O66": [5.91, 4.19, 5.81], "Ti100": [7.2, 5.67, 5.71], "Ti106": [6.09, 2.82, 8.41], "Ti108": [5.17, 7.97, 10.82], "C109": [6.47, 4.13, 6.91]}}]}